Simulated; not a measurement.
{"formula": "K2Ga3", "space_group": "I4/mmm", "property": "pair of antisites", "of": {"defect": "Ga and K on each other's sites", "charge": 0}, "method": {"name": "r²SCAN supercell, relaxed in a fixed cell", "program": "dft", "known_error": "It wasn't checked against measurement; in our tests larger cells changed it by up to 0.52 eV, and may change it by more where the two atoms aren't neighbours or leave their sites."}, "notes": ["Only the neutral defect was calculated, though in a crystal with a gap a charged one may cost less.", "An element's sites are numbered in the order in which the structure lists them."], "structure": {"cell": {"a": 6.1, "c": 14.677}, "sites": [["K", "4d", 0, 0.5, 0.25], ["K", "4e", 0, 0, 0.3907], ["Ga", "4e", 0, 0, 0.1387], ["Ga", "8i", 0.2943, 0, 0]], "relaxed_in": "r²SCAN", "starting_structure": "a calculated one from the Materials Project"}, "values": {"energy_to_exchange_two_nearby_atoms_eV": null}, "ground_state": {"method": "r²SCAN", "program": "dft", "energy_above_hull_meV_per_atom": 0, "magnetic_order": "none"}, "notes_on_the_results": {"notes": ["Its energy isn't settled. A pair that lies 0.75 eV above the cheapest fails a check. Of the 24 atoms over 5.1 Å away, it moves 1 by more than the 0.5 Å that is allowed. The largest such move is K's 0.54 Å, so the supercell may be too small for it, or the crystal unstable. In a supercell of 60 atoms that repeats every 12.1 Å, the calculation gave 2.41 eV for the exchange of Ga1–K2 (3.70 Å). A lone swap's energy in this crystal may be very different, so nothing here counts as a value. A learned potential (PET-OMat) gave DFT its first guess. Ga1–K1 (3.46 Å), Ga2–K1 (3.88 Å), Ga2–K2 (3.67 Å) and Ga1–K1 (6.47 Å) don't count, since on relaxing one of the two atoms goes back to its own site, or to another site of its element, or a like atom takes the site that it left. But the exchange of Ga1–K1 (3.46 Å) then leaves another defect, with an atom of Ga 1.6 Å from the nearest Ga site. That takes only about 1.7 eV, on the relaxation's k-points and with no further check, so the crystal may disorder more easily than its swap suggests.", "The remaining notes are on the crystal's structure and ground state.", "At its size, the gap in r²SCAN is typically 20 to 40% too narrow, by our tests, and can be under half the real one."]}, "run_times": {"this_property": ["The learned potential PET-OMat, relaxations of a supercell with an antisite pair, 2 runs (60 atoms): 2.0 min (5 defect positions) and 2.1 min (4 defect positions) on 16 vCPUs.", "r²SCAN relaxation in a fixed cell, 13 runs (60 atoms, 8 k-points): from 62 s (9 steps) to 10 min (31 steps) on 16 vCPUs (Intel Xeon), summing to 44 min.", "r²SCAN single point, 24 runs (60 atoms): from 56 s to 2.3 min (both of those: 8 k-points, spin-polarised) on 16 vCPUs (Intel Xeon), summing to 36 min.", "r²SCAN single point, 2 runs (10 atoms): 17 s (48 k-points) and 26 s (162 k-points) on 4 vCPUs.", "Together these used 23 vCPU-hours.", "Its runs, timed or not, include those on the perfect crystal."]}}